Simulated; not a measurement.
{"formula": "Bi12SiO20", "space_group": "I23", "property": "the elastic constants, and the bulk, shear and Young's moduli", "method": {"name": "small strains, starting from the crystal as relaxed in vdW-DF-cx", "program": "VASP 6.6.1", "run_in": "vdW-DF-cx", "as_run": ["VASP strained the relaxed crystal, in vdW-DF-cx."], "in_general": "The cell is strained slightly along each independent direction, its atoms are relaxed, and the elastic constants are read from the stresses, in the ground state's own method and magnetic order. The moduli are Hill's means for a dense polycrystal at 0 K. They say how a perfect crystal gives at first, and nothing of when it yields or breaks. Our DFT code, VASP or ABINIT gives the forces and stresses, and our own scripts fit the constants to them. Outside our DFT code they also relax the atoms, and they correct VASP's stress for its cutoff."}, "notes": ["VASP strained the relaxed crystal, in vdW-DF-cx."], "values": {"bulk_modulus_in_GPa": 66, "shear_modulus_in_GPa": 35, "Young's_modulus_in_GPa": 90}, "structure": {"cell": {"a": 10.069}, "sites": [["Bi", "24f", 0.014, 0.175, 0.3186], ["Si", "2a", 0, 0, 0], ["O", "8c", 0.199, 0.199, 0.199], ["O", "8c", 0.4047, 0.4047, 0.4047], ["O", "24f", 0.0124, 0.3677, 0.7579]], "relaxed_in": "vdW-DF-cx", "starting_structure": "a measured one from the Crystallography Open Database"}, "notes_on_the_results": {"notes": ["Elastic constants in GPa (atoms relaxed under strains of about 1%): C₁₁ = 134, C₁₂ = 31.8, C₄₄ = 27.8.", "A polycrystal, by Hill's mean: bulk modulus 65.7 GPa, shear modulus 35.5 GPa, Young's modulus 90.2 GPa, Poisson's ratio 0.27."]}, "run_times": {"this_calculation": ["The learned potential PET-OMat, finite-difference Hessian to precondition DFT's relaxation, 3 runs (33 atoms): 11 to 14 s each on 4 vCPUs (AMD EPYC), summing to 39 s.", "VASP, vdW-DF-cx relaxation in a fixed cell for the elastic constants, 3 runs (33 atoms, 32 k-points): from 14 min (2 steps) to 19 min (4 steps) on 32 vCPUs (Intel Xeon), summing to 48 min.", "Together these used 26 vCPU-hours."]}}